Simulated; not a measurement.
{"formula": "Ca3Ag2Au2", "space_group": "Cmmm", "property": "Bader charges", "method": {"name": "r²SCAN, with Bader's analysis of the density", "program": "our DFT code", "known_error": "In our tests on over 100 crystals, our DFT code's and VASP's mean charges of an element differed by 0.01 e in the median, and by about 0.3 e at most, in perchlorates, where our DFT code's match a calculation with all the electrons."}, "notes": ["Sites are numbered by element in the order of the structure's list, and are given only where an element's atoms differ by 0.05 e or more.", "A Bader charge is not an oxidation state: in a salt it's usually smaller, and in an alloy it also counts how the atoms share the space.", "Our own script averages the atoms' charges, and gives any maximum of the density on a bond between two like atoms of a non-metal or metalloid to those atoms.", "Electrons between the atoms, as in an electride, count as an atom's unless the density has a maximum there.", "The values leave out spin–orbit coupling."], "structure": {"cell": {"a": 4.281, "b": 21.05, "c": 3.793}, "sites": [["Ca", "2a", 0, 0, 0], ["Ca", "4i", 0, 0.1682, 0], ["Ag", "4j", 0, 0.4285, 0.5], ["Au", "4j", 0, 0.2939, 0.5]], "relaxed_in": "r²SCAN", "starting_structure": "a calculated one from the Alexandria database"}, "values": {"mean_charges_e": {"Ca": 1.38, "Ag": -1.01, "Au": -1.06}, "charges_of_unlike_sites_e": {"Ca1": 1.33, "Ca2": 1.4}, "mean_basin_volumes_Å3": {"Ca": 14.9, "Ag": 34.3, "Au": 28.7}}, "ground_state": {"method": "r²SCAN", "program": "our DFT code", "energy_above_hull_meV_per_atom": 96, "magnetic_order": "none"}, "run_times": {"this_property": ["Our DFT code, r²SCAN single point with Bader charges (7 atoms, 528 k-points): 27 s on 4 vCPUs (Intel Xeon)."]}}